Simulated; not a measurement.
{"formula": "WSeS", "space_group": "P-6m2", "property": "point defect", "of": {"defect": "S on W's site", "site": ["W", "1d", "1/3", "2/3", 0.5]}, "method": {"name": "HSE06 supercell at one k-point, with the atoms held where r²SCAN+rVV10 left them after a search in PBEsol, and corrected for its size", "program": "VASP 6.6.1, with our DFT code for the band gap and the permittivities, and pydefect 0.10.1 for the correction", "known_error": "This sort of defect wasn't checked systematically, but donors' levels deeper than 0.1 eV were 0.3 eV from measured ones on average, and anion vacancies' 0.5 eV."}, "notes": ["Charges from +2 to −2 were calculated, in a supercell of 54 atoms whose images lie 9.7 Å apart. There, at one mean-value k-point, away from Γ, VASP relaxed 21 defect structures with PBEsol, and then, with r²SCAN+rVV10, the best at each charge that the defect held. A relaxation stops, often at its first step in the second functional, once it is predicted to gain under 4 meV more in the first or 8 meV in the second, and that gain is counted. One that runs out of steps may have up to 50 meV left. The size correction (after Kumagai and Oba) uses a static permittivity of 6.0 to 14.1 by axis. Of two sites it is on the one that is lowest at a charge of +2, by 0.92 eV in PBEsol. Its other charges were started only there, and on another site its levels may differ.", "Only the nearest neighbours are listed, so longer bonds may be left out.", "The remaining notes are on the crystal's structure and ground state.", "With spin–orbit coupling a gap in r²SCAN+rVV10 is usually too narrow, so it needn't be nearer the real one than the gap without."], "caution": "Some of these results are doubtful; see the notes after them.", "structure": {"cell": {"a": 3.232, "c": 12.826}, "sites": [["W", "1a", 0, 0, 0], ["W", "1d", "1/3", "2/3", 0.5], ["Se", "2g", 0, 0, 0.3682], ["S", "2h", "1/3", "2/3", 0.1203]], "relaxed_in": "r²SCAN+rVV10", "starting_structure": "a calculated one from the Alexandria database"}, "values": {"host_band_gap_eV": 1.18, "stable_charges": [1, 0, -1], "transition_levels": [{"charges": "+1/0", "above_valence_band_eV": 0.24, "below_conduction_band_eV": 0.93}, {"charges": "0/-1", "above_valence_band_eV": 1.09, "below_conduction_band_eV": 0.09}]}, "ground_state": {"method": "r²SCAN+rVV10", "program": "our DFT code", "energy_above_hull_meV_per_atom": 13, "magnetic_order": "none"}, "notes_on_the_results": {"notes": ["VASP then ran HSE06 on five of the defect's structures and on the perfect cell, with the atoms held. Those are the states that were stable in r²SCAN or might become so, and the hybrid hasn't tested any other charge. The valence-band top is the perfect cell's highest level, moved by r²SCAN's step from its k-point to the true top, and the gap of 1.2 eV is HSE06's by our DFT code. These values leave out spin–orbit coupling, which narrows the ground state's gap by 0.11 eV.", "As the Fermi level rises through the gap, the defect's charge goes from +1 to 0, then −1. (+1/0) lies 0.24 eV above the valence-band top and 0.93 eV below the conduction-band bottom. (0/−1) lies 1.09 eV above the valence-band top and 0.09 eV below the conduction-band bottom.", "Counting from the valence-band top, the study from r²SCAN+rVV10's energies, in the same gap, has (0/−1) at 0.99 eV.", "At a charge of +1, with one unpaired electron and 52% of the atoms' spin on two Se, it has 4 Se at 2.42 to 2.45 Å and 2 W at 2.60 Å, where W had 6 Se at 2.52 Å (of which 2 Se are now 3.01 to 3.21 Å away), and lies 0.8 Å off the site. At a charge of 0, it has 4 Se at 2.43 Å and 2 W at 2.60 Å, where W had 6 Se at 2.52 Å (of which 2 Se are now 3.13 Å away), and lies 0.8 Å off the site. At a charge of −1, with one unpaired electron and 73% of the atoms' spin on two W, it has 4 Se at 2.43 Å and 2 W at 2.61 Å, where W had 6 Se at 2.52 Å (of which 2 Se are now 3.16 Å away), and lies 0.8 Å off the site.", "Not every starting structure settled in the search for a distortion that traps an electron at a charge of +2, so a lower state at a charge of +1 may have been missed.", "The level (0/−1) lies so near the conduction-band bottom that the charge −1 may not be stable.", "The remaining notes are on the crystal's structure and ground state.", "The crystal's relaxation began in space group P3m1 with 6 atoms in the primitive cell, and ended within 0.03 Å of the higher symmetry of space group P-6m2.", "At its size, the gap in r²SCAN+rVV10 is typically 20 to 40% too narrow, by our tests, and can be under half the real one."]}, "run_times": {"this_property": ["Our DFT code, r²SCAN single point, 2 runs (6 atoms): 5 s (98 k-points) and 6 s (432 k-points) on 4 vCPUs (AMD EPYC).", "Our DFT code, r²SCAN single point with band energies, 3 runs (6 atoms): from 6 s (243 k-points, bands at 4 k-points) to 14 s (300 k-points, bands at 124 k-points) on 4 vCPUs (AMD EPYC), summing to 28 s.", "Our DFT code, HSE06 single point with band energies (6 atoms, 243 k-points, bands at 1 k-point): 45 s on 16 vCPUs (AMD EPYC).", "Our DFT code, HSE06 single point (6 atoms, 243 k-points): 25 s on 16 vCPUs (AMD EPYC).", "Our DFT code, r²SCAN DFPT Γ-point phonons, permittivity and Born charges with their ground state (6 atoms, 300 k-points, further k-points of its own for the field's response): 20 s on 16 vCPUs (AMD EPYC).", "pydefect, finite-size charge corrections, 24 runs: 2 to 4 s each on 4 vCPUs, summing to 61 s.", "Its runs, timed or not, include those on the perfect crystal, and the semilocal search for the defect's structures."]}}